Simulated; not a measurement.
{"material": "amorphous Ti₅₈Hf₃₇Ge₅ oxide", "nominal_atomic_percent": {"Ge": 1.67, "Hf": 12.33, "O": 66.67, "Ti": 19.33}, "how_its_cells_were_made": "The learned potential PET-MAD-S 1.6 cooled 6 melts of about 100 atoms (starting temperature 3600 to 4200 K) at 79 to 91 K/ps, with its pressure corrected to DFT's, to 45% of their starting temperature, and then to 300 K in a few ps. VASP, in r²SCAN+rVV10 without spin, then relaxed each glass's atoms and volume at 0 K. Springs kept the hot anions from pairing. So fast a quench leaves more disorder than a real glass has, and the composition may really crystallise or unmix.", "cell": "Number 4 of 6. One cell's values scatter about the glass's.", "atoms_in_the_cell": {"Ge": 2, "Hf": 12, "O": 66, "Ti": 19}, "structure": {"method": "A learned potential's quench, last relaxed in r²SCAN+rVV10 by our DFT code.", "cubic_cell_side_angstrom": 10.498, "positions_angstrom": {"Ge": [[0.72, 1.31, 9.76], [8.46, 6.8, 10.1]], "Hf": [[7.54, 1.68, 8.54], [6.09, 9.14, 0.18], [2.79, 4.06, 4.24], [6.91, 3.33, 3.55], [3.51, 0.07, 8.0], [8.37, 5.97, 5.02], [3.84, 7.42, 9.15], [3.47, 7.64, 3.51], [6.56, 6.64, 2.24], [4.54, 4.13, 8.43], [8.49, 1.5, 1.34], [0.74, 8.52, 8.66]], "O": [[6.59, 5.31, 3.93], [9.76, 1.75, 5.56], [3.26, 2.53, 7.46], [1.3, 0.77, 8.18], [6.83, 8.6, 6.43], [2.48, 1.0, 2.18], [8.38, 1.72, 3.5], [5.68, 2.28, 8.01], [10.28, 2.47, 2.13], [0.59, 9.27, 6.61], [5.47, 4.88, 1.73], [4.89, 9.23, 8.99], [9.9, 5.06, 6.23], [2.52, 0.49, 6.12], [1.04, 10.17, 10.45], [9.76, 10.39, 1.84], [1.15, 10.27, 3.88], [7.98, 7.36, 3.53], [3.45, 1.0, 9.75], [3.41, 5.33, 9.74], [7.2, 10.38, 1.78], [9.94, 7.23, 5.26], [1.47, 2.4, 4.85], [5.53, 1.99, 2.63], [6.72, 2.26, 5.33], [4.62, 7.76, 5.33], [2.95, 3.66, 2.04], [2.08, 4.82, 5.93], [9.33, 8.72, 8.13], [2.7, 8.79, 8.01], [6.63, 10.29, 4.32], [1.86, 7.56, 4.82], [9.49, 1.61, 9.94], [0.67, 3.23, 8.03], [10.09, 7.58, 10.34], [1.63, 2.53, 0.17], [4.99, 0.26, 6.57], [7.2, 7.69, 9.22], [0.6, 5.3, 0.89], [7.79, 3.42, 1.78], [8.37, 3.21, 7.67], [7.28, 10.28, 9.44], [2.79, 6.29, 1.97], [7.65, 5.67, 0.72], [7.73, 8.08, 1.14], [6.3, 4.61, 9.18], [2.06, 7.63, 10.14], [8.78, 4.11, 4.22], [4.95, 4.13, 6.31], [4.06, 10.04, 3.97], [0.89, 4.28, 3.43], [4.59, 3.27, 0.05], [4.45, 6.17, 7.62], [6.93, 6.04, 6.35], [2.23, 8.64, 2.06], [10.36, 7.98, 2.4], [9.1, 5.56, 9.03], [1.03, 6.72, 7.77], [7.03, 2.18, 10.43], [4.0, 5.69, 4.19], [4.75, 0.0, 1.09], [5.06, 7.3, 0.27], [5.31, 8.13, 2.7], [3.94, 2.37, 4.64], [7.95, 0.39, 7.0], [9.12, 9.67, 4.4]], "Ti": [[5.55, 0.22, 2.77], [1.05, 7.12, 1.1], [8.33, 0.67, 5.18], [7.67, 9.08, 8.0], [3.68, 1.71, 0.8], [3.79, 5.06, 1.02], [0.35, 8.86, 4.99], [6.54, 3.96, 0.33], [10.08, 2.82, 4.04], [1.04, 3.74, 1.6], [2.65, 0.78, 4.36], [0.97, 6.26, 6.07], [5.14, 2.25, 6.16], [5.56, 9.37, 5.48], [1.22, 10.12, 1.92], [1.58, 2.2, 6.84], [5.2, 5.99, 5.9], [9.69, 4.35, 7.89], [8.8, 8.89, 2.56]]}}, "density": {"method": "The volume that VASP's r²SCAN+rVV10 gave after the learned potential's quench.", "known_error": "It was 4% from the measured density (root mean square) in 45 oxide glasses and dense films.", "g_per_cm3": 6.1}, "thermal_conductivity": {"method": "Calculated by the harmonic theory of Allen and Feldman, in r²SCAN+rVV10 without spin, by our plane-wave PAW DFT code. That relaxed the cell's atoms again at its volume, to 0.003 eV/Å, and found its force constants by perturbation theory, at 500 eV and Γ. They were interpolated to 4×4×4 wavevectors, with the long-ranged forces of the Born charges. A mode's diffusivity sums its couplings to the others by the heat flux, and we gave that sum's delta function a Gaussian's standard deviation of 1.2 meV, which is four spacings of the lower half of the modes. The modes have Bose–Einstein statistics, and the structure is frozen at every temperature. Anharmonicity, the long free paths of sound waves, any electrons' heat and a film's interfaces are left out.", "known_error": "It usually reads low, and it failed its check on films. For about 55 bulk oxide glasses at room temperature, it gave a median 0.8 of the measured value, and 0.65 to 1.1 for eight in ten. About a quarter of those were measured as diffusivities, which we multiplied by our own heat capacities. For 19 oxide and nitride films the median was 0.8 too, but that range was 0.5 to 1.6, and it predicted the changes between one laboratory's films no better than assuming none. In–Zn and In–Ga–Zn oxides read 0.45 to 0.75, and no oxide of Hf or Zr could be checked. Other temperatures are nearly unchecked, and the cold values can be much lower still, as Si₃N₄'s was at 100 K.", "cautions": ["Some of these results are doubtful; see the notes after them."], "at_300_k_w_per_m_k": 0.945, "along_x_y_and_z_at_300_k_w_per_m_k": [0.907, 0.989, 0.94], "by_temperature_w_per_m_k": {"100 K": 0.423, "150 K": 0.614, "200 K": 0.759, "250 K": 0.867, "300 K": 0.945, "400 K": 1.04, "500 K": 1.1, "600 K": 1.14}, "notes_on_the_results": {"cautions": ["In this cell, some interpolated modes away from Γ are imaginary, and are left out."]}}, "dielectric_response": {"method": "Perturbation theory in r²SCAN+rVV10 by our DFT code, on a shifted 2×2×2 mesh, with the ions' part from the harmonic modes at Γ. One soft mode can dominate that part in a cell.", "known_error": "These weren't themselves checked against measurements. In 356 oxide cells both constants were a median 2% above those of a method in VASP, whose static constant erred by about 25% against measured oxides. That one was 1.6 to 1.8 times too high for five of nine films with much La or Zr, and only 0.4 to 0.6 of the four highest measured constants, those of Nb₂O₅, SrTa₂O₆, LaLuO₃ and a bismuth borate.", "electronic_dielectric_constant": 4.94, "static_dielectric_constant": 23.3, "mean_born_charges_e": {"Ge": 4.19, "Hf": 5.29, "O": -2.52, "Ti": 4.96}}, "run_times": ["r²SCAN+rVV10 relaxation, perturbation theory with a field and Allen–Feldman sums in our DFT code (99 atoms): 595 s on 16 vCPUs (AMD EPYC)."]}